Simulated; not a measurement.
{"formula": "LiMnO(PO4)", "space_group": "P-1", "property": "lattice thermal conductivity", "of": {"temperature_K": 300}, "method": {"name": "the phonons' Boltzmann equation with three-phonon, four-phonon and isotope scattering but none by spins, and wave-like tunnelling between branches, on forces from r²SCAN+U", "program": "The DFT code, phono3py 4.13 and FourPhonon 1.3, with our own scripts for the force constants", "known_error": "In our tests near 300 K, some in PBEsol, crystals that were too anharmonic for this method or had imaginary modes came out at 0.3 to 4 times the measured value."}, "notes": ["The crystal is taken as perfectly ordered, and any mixing of its elements on one kind of site, as in a solid solution, would usually lower the conductivity, and greatly if their masses differ widely.", "The forces are those of the antiferromagnetic state that was calculated, at 0 K. Heat that the spins carry is left out, and so is their scattering of phonons. That scattering would lower the lattice's part, above all where the spins are disordered. In our test at 300 K, MnF₂, MnO and MnTe, and NiO and Fe₂O₃ with a U, came out at 0.7 to 1.4 times their measured conductivities, but Cr₂O₃ at 3.4 times.", "An element's sites are numbered in the order in which the structure lists them.", "Wavevectors q are in the reciprocal axes of the conventional cell.", "The remaining notes are on the crystal's structure and ground state.", "In our tests on oxides, the gap in r²SCAN with a U missed measured ones by 0.5 eV on average, and was about as often too wide as too narrow.", "r²SCAN+U can choose the wrong magnetic order, or give one to a crystal that really has none."], "caution": "Some of these results are doubtful; see the notes after them.", "values": {"conductivity_W_per_m_K": null}, "structure": {"cell": {"a": 5.089, "b": 5.196, "c": 6.82, "alpha": 106.54, "beta": 106.98, "gamma": 99.7}, "sites": [["Li", "2i", 0.2751, 0.6523, 0.2514], ["Mn", "1a", 0, 0, 0], ["Mn", "1b", 0, 0, 0.5], ["P", "2i", 0.3217, 0.649, 0.757], ["O", "2i", 0.1016, 0.9466, 0.2601], ["O", "2i", 0.1054, 0.666, 0.8764], ["O", "2i", 0.2583, 0.7874, 0.5831], ["O", "2i", 0.3094, 0.3412, 0.648], ["O", "2i", 0.3739, 0.2281, 0.0744]], "relaxed_in": "r²SCAN+U (U = 1.7 eV on Mn)", "starting_structure": "a calculated one from the Materials Project"}, "ground_state": {"method": "r²SCAN+U", "program": "dft", "energy_above_hull_meV_per_atom": 18, "magnetic_order": "antiferromagnetic"}, "notes_on_the_results": {"notes": ["The conductivity isn't settled, since the calculation gives its phonons a mean width of 13.7% of their frequencies, which is too wide for the method, whose limit is 8%. That width may be the method's error, since the crystal has stiff bonds, with phonons up to 1165 cm⁻¹, and where such bonds swing, as in a molecular ion, this method can overstate four-phonon scattering. Without four-phonon scattering, whose calculated rates are unsure once they are so high, the mean width would be 4.5%. The fitted force constants give no imaginary phonon.", "The solution itself came to 2.83 W/(m K), as a mean over directions. That and the figures below may be far off, and count as no values. In our tests, crystals that were too anharmonic mostly came out at 0.4 to 0.9 times their measured conductivities, but CuI at 4 times. The force constants were fitted to the forces in 70 randomly displaced supercells, with Born charges found by perturbation theory with PBEsol+U, on the crystal as relaxed in that, with a U of 3.9 eV on Mn.", "By direction, the solution came to 2.63 W/(m K) along a, 2.37 along b and 3.50 along c, and its principal values are 2.32, 2.56 and 3.60. The lowest lies 20° from the normal to a and c.", "The heat capacity is 2.75 MJ/(m³ K). In displacements as large as classical thermal motion's, the cubic forces are 14% of the harmonic ones. The strongest bonds set that figure, which says little of a loosely held atom. Over all the modes, most of which carry little heat, the phonons' widths are on average 13.7% of their frequencies, and would be 4.5% without four-phonon scattering. Four-phonon collisions make 33% of the scattering of those that carry the heat.", "Half of the heat is carried by phonons below 99 cm⁻¹, and nine tenths below 653, in a spectrum that reaches 1165 and whose widest gap runs from 807 to 954. Half is carried by free paths of over 4.1 nm, in modes that hold 1.0% of the heat capacity. Half is carried by phonons that are faster than 4.0 km/s, and half by those that live longer than 1.0 ps. These medians follow whichever modes still carry the heat, so more scattering can raise them.", "By frequency, in steps of 100 cm⁻¹ from zero, the shares of the heat are 50, 11, 8, 9, 6, 3, 7 and 5%, with 2% above 800. By branch, counted from the lowest at each wavevector, the first 6 carry 21, 16, 14, 1, 2 and 4%, and the other 42 together 42%.", "These are the 8 modes with the largest shares of the heat on this mesh of 441 wavevectors, each with its number of equivalent wavevectors, its frequency, speed and lifetime, and their joint share: branch 3 at q = (1/9, 0, −1/7), ×2, 70 cm⁻¹, 7.8 km/s, 8.7 ps, 5.0%; branch 3 at q = (0, 0, 1/7), ×2, 64 cm⁻¹, 8.2 km/s, 5.5 ps, 3.3%; branch 3 at q = (0, 1/7, −1/7), ×2, 78 cm⁻¹, 7.1 km/s, 4.5 ps, 2.6%; branch 2 at q = (0, 0, 1/7), ×2, 42 cm⁻¹, 5.7 km/s, 8.2 ps, 2.4%; branch 1 at q = (0, 0, 1/7), ×2, 33 cm⁻¹, 4.2 km/s, 14 ps, 2.3%; branch 1 at q = (1/9, 0, −2/7), ×2, 58 cm⁻¹, 4.8 km/s, 12 ps, 2.1%; branch 2 at q = (1/9, 0, 0), ×2, 37 cm⁻¹, 4.7 km/s, 8.6 ps, 1.8%; branch 2 at q = (1/9, 0, −1/7), ×2, 47 cm⁻¹, 5.1 km/s, 7.0 ps, 1.7%. The modes nearest Γ also stand for the longer waves that the mesh misses, so their shares, and those of the lowest frequencies, depend on the mesh. The four-phonon rates are sampled at random, so the lifetime and share of a mode that is scattered mostly that way can be far off.", "It would be 72% higher without four-phonon scattering, the same with one isotope of each element, and 1% lower by relaxation times, which treat every collision as resisting the flow. The rise without four-phonon scattering is more than those collisions' share suggests, partly since it rests on modes with little other scattering, which are sampled coarsely. Tunnelling between modes gives 27% of it, or 0.76 W/(m K), which is left out of the shares of the heat above. Our own correction for the longest sound waves, which phono3py's mesh samples poorly, gives 10% of the conductivity. In grains of 100 nm, whose walls scatter every phonon, it is 2.53 W/(m K), or 89% as much. That includes 0.76 W/(m K) of tunnelling, which was calculated again with the walls' scattering added to the modes' widths. Of the heat in those grains, tunnelling aside, half is carried below 175 cm⁻¹ and nine tenths below 672, and the lowest three branches carry 44%. With tunnelling, the conductivity within such a grain is 2.38 W/(m K) along a, 2.19 along b and 3.06 along c. Tunnelling isn't calculated again for the mean values without four-phonon scattering and with one isotope of each element, but is held at 0.76 W/(m K).", "By the fitted force constants, the lowest optical mode at Γ is 105 cm⁻¹, with 84% of its kinetic energy on Li; and the lowest mode of the waves that double the cell, at q = (0, 1/2, 0), is 83 cm⁻¹, with 54% of its kinetic energy on O (30% on O5 and 13% on O2), 22% on Mn (16% on Mn1) and 15% on Li. A mode can be low because its atoms are heavy, so these shares needn't show which atom is held most loosely.", "At 300 K its phonons are strongly damped. Heat then also shifts their frequencies, which is left out, and can change the value by a third or more. The widths and the four-phonon share may be too high, and the conductivity too low, since the crystal has stiff bonds, with phonons up to 1165 cm⁻¹, and where such bonds swing, as in a molecular ion, this method can overstate four-phonon scattering.", "A separate calculation of its harmonic spectrum, by frozen waves, found no imaginary mode at its own wavevectors."]}, "run_times": {"this_property": ["Drawing of randomly displaced supercells: 4 s on 4 vCPUs (AMD EPYC).", "r²SCAN+U single point, 74 runs (spin-polarised): from 25 s (96 atoms, 8 k-points) to 2.3 min (160 atoms, 12 k-points) on 16 vCPUs, summing to 72 min.", "PBEsol+U single point, 2 runs (32 atoms, spin-polarised): 11 s (40 k-points) and 25 s (140 k-points) on 16 vCPUs (AMD EPYC).", "PBEsol+U relaxation (32 atoms, 40 k-points, spin-polarised, 7 steps): 21 s on 16 vCPUs (AMD EPYC).", "PBEsol+U single point with band energies, 3 runs (32 atoms, 140 k-points, spin-polarised): from 16 s (bands at 15 k-points) to 40 s (bands at 116 k-points) on 16 vCPUs (AMD EPYC), summing to 91 s.", "PBEsol+U DFPT permittivity and Born charges with their ground state (32 atoms, 90 k-points, further k-points of its own for the field's response, spin-polarised): 1.8 min on 16 vCPUs (AMD EPYC).", "phono3py and FourPhonon, phonon Boltzmann transport with three-phonon scattering and randomly sampled four-phonon processes, after a fit of force constants to given forces (16 atoms, 441 three-phonon q-points): 15 min on 16 vCPUs (AMD EPYC).", "Together these used 24 vCPU-hours."]}}